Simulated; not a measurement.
{"series": "Core levels of the products of the adsorption of SiMe3F on the close-packed faces of bare metals", "what_changes": "the metal", "about": "These values are gathered from the members' own records, and the series may have further members that aren't given here. A pair of members is compared in the methods that have both. The methods disagree on it if two put it in opposite orders, each by more than any stated margin, and it's otherwise too close to tell if one is within that margin. Signs are counted likewise. A percentage is null where the mean size is within the margin. Agreement between methods doesn't show that they're right.", "quantities": [{"quantity": "Si 2p3/2 binding energy from the Fermi level, in eV", "methods_and_checks": ["Plane-wave PAW DFT in VASP 6.6.1, as the difference of total energies with and without a core hole, corrected on a surface for the hole's periodic images. Each functional takes the same structure, which r²SCAN+rVV10 in our DFT code relaxed, mostly from a learned potential's proposal. Each element's binding energies are tied to one measured line, so the functionals' agreement on their size shows little, and it's their changes between members that test them. The runs have a frozen core, and on our test molecules r²SCAN's 2p shifts of Al, Si, P and S were on average 6 to 7% larger than all-electron PySCF's, by up to 0.6 eV, and some metals' were off by as large a share or more. A small shift whose initial- and final-state parts nearly cancel can be off by a larger one. A member with unlike atoms of an element gives the sort that its note names. Unless the quantity names an element, that atom can be of another element from one member to the next, as the one that binds comes first. Outside metals each face has its own zero, its vacuum level, so a change of binding energy between faces includes that of their potentials, and spectra wouldn't show it as it stands. Members can differ in their site and coverage, and their own records have the known errors."], "members": [{"member": "bare Mo(110)", "note": "2p3/2 of Si in C2H6FSi, bonded to F and 2 C, and to 2 Mo of the surface; its sort is unchecked against measurements", "r²SCAN": 100.58, "RPBE": 100.58, "PBEsol": 100.61}, {"member": "bare Ru(0001)", "note": "2p3/2 of Si in C2H6FSi, bonded to F and 2 C, and to Ru of the surface; its sort is unchecked against measurements", "r²SCAN": 100.43, "RPBE": 100.42, "PBEsol": 100.42}], "agreement": {"margin": 0.1, "all methods": {"on_each_member's_sign": {"agree": 2, "disagree": 0}, "on_each_pair's_order": {"agree": 1, "disagree": 0}}, "RPBE against r²SCAN": {"on_each_member's_sign": {"agree": 2, "disagree": 0}, "on_each_pair's_order": {"agree": 1, "disagree": 0}, "mean_difference": -0.005, "mean_absolute_difference_as_percent_of_the_mean_size": 0.0, "mean_absolute_difference_in_changes_between_members_as_percent_of_their_mean_size": 6.7}, "PBEsol against r²SCAN": {"on_each_member's_sign": {"agree": 2, "disagree": 0}, "on_each_pair's_order": {"agree": 1, "disagree": 0}, "mean_difference": 0.01, "mean_absolute_difference_as_percent_of_the_mean_size": 0.0, "mean_absolute_difference_in_changes_between_members_as_percent_of_their_mean_size": 26.7}}}, {"quantity": "shift from free SiMe3F's Si bonded to F and 3 C, in eV", "methods_and_checks": ["Plane-wave PAW DFT in VASP 6.6.1, as the difference of total energies with and without a core hole, corrected on a surface for the hole's periodic images. Each functional takes the same structure, which r²SCAN+rVV10 in our DFT code relaxed, mostly from a learned potential's proposal. Each element's binding energies are tied to one measured line, so the functionals' agreement on their size shows little, and it's their changes between members that test them. The runs have a frozen core, and on our test molecules r²SCAN's 2p shifts of Al, Si, P and S were on average 6 to 7% larger than all-electron PySCF's, by up to 0.6 eV, and some metals' were off by as large a share or more. A small shift whose initial- and final-state parts nearly cancel can be off by a larger one. A member with unlike atoms of an element gives the sort that its note names. Unless the quantity names an element, that atom can be of another element from one member to the next, as the one that binds comes first. Outside metals each face has its own zero, its vacuum level, so a change of binding energy between faces includes that of their potentials, and spectra wouldn't show it as it stands. Members can differ in their site and coverage, and their own records have the known errors."], "members": [{"member": "bare Mo(110)", "note": "2p3/2 of Si in C2H6FSi, bonded to F and 2 C, and to 2 Mo of the surface; counted from free SiMe3F's Si bonded to F and 3 C; its sort is unchecked against measurements", "r²SCAN": -1.84, "RPBE": -1.92, "PBEsol": -1.66}, {"member": "bare Ru(0001)", "note": "2p3/2 of Si in C2H6FSi, bonded to F and 2 C, and to Ru of the surface; counted from free SiMe3F's Si bonded to F and 3 C; its sort is unchecked against measurements", "r²SCAN": -1.58, "RPBE": -1.66, "PBEsol": -1.42}], "agreement": {"margin": 0.1, "all methods": {"on_each_member's_sign": {"agree": 2, "disagree": 0}, "on_each_pair's_order": {"agree": 1, "disagree": 0}}, "RPBE against r²SCAN": {"on_each_member's_sign": {"agree": 2, "disagree": 0}, "on_each_pair's_order": {"agree": 1, "disagree": 0}, "mean_difference": -0.08, "mean_absolute_difference_as_percent_of_the_mean_size": 4.7, "mean_absolute_difference_in_changes_between_members_as_percent_of_their_mean_size": 0.0}, "PBEsol against r²SCAN": {"on_each_member's_sign": {"agree": 2, "disagree": 0}, "on_each_pair's_order": {"agree": 1, "disagree": 0}, "mean_difference": 0.17, "mean_absolute_difference_as_percent_of_the_mean_size": 9.9, "mean_absolute_difference_in_changes_between_members_as_percent_of_their_mean_size": 7.7}}}, {"quantity": "F 1s binding energy from the Fermi level, in eV", "methods_and_checks": ["Plane-wave PAW DFT in VASP 6.6.1, as the difference of total energies with and without a core hole, corrected on a surface for the hole's periodic images. Each functional takes the same structure, which r²SCAN+rVV10 in our DFT code relaxed, mostly from a learned potential's proposal. Each element's binding energies are tied to one measured line, so the functionals' agreement on their size shows little, and it's their changes between members that test them. The runs have a frozen core, and on our test molecules r²SCAN's 2p shifts of Al, Si, P and S were on average 6 to 7% larger than all-electron PySCF's, by up to 0.6 eV, and some metals' were off by as large a share or more. A small shift whose initial- and final-state parts nearly cancel can be off by a larger one. A member with unlike atoms of an element gives the sort that its note names. Unless the quantity names an element, that atom can be of another element from one member to the next, as the one that binds comes first. Outside metals each face has its own zero, its vacuum level, so a change of binding energy between faces includes that of their potentials, and spectra wouldn't show it as it stands. Members can differ in their site and coverage, and their own records have the known errors."], "members": [{"member": "bare Mo(110)", "note": "1s of F in C2H6FSi, bonded to Si, and to Mo of the surface; its sort is unchecked against measurements", "r²SCAN": 685.55, "RPBE": 685.44, "PBEsol": 685.52}, {"member": "bare Ru(0001)", "note": "1s of F in C2H6FSi, bonded to Si, and to Ru of the surface; its sort is unchecked against measurements", "r²SCAN": 685.2, "RPBE": 685.09, "PBEsol": 685.14}], "agreement": {"margin": 0.1, "all methods": {"on_each_member's_sign": {"agree": 2, "disagree": 0}, "on_each_pair's_order": {"agree": 1, "disagree": 0}}, "RPBE against r²SCAN": {"on_each_member's_sign": {"agree": 2, "disagree": 0}, "on_each_pair's_order": {"agree": 1, "disagree": 0}, "mean_difference": -0.11, "mean_absolute_difference_as_percent_of_the_mean_size": 0.0, "mean_absolute_difference_in_changes_between_members_as_percent_of_their_mean_size": 0.0}, "PBEsol against r²SCAN": {"on_each_member's_sign": {"agree": 2, "disagree": 0}, "on_each_pair's_order": {"agree": 1, "disagree": 0}, "mean_difference": -0.045, "mean_absolute_difference_as_percent_of_the_mean_size": 0.0, "mean_absolute_difference_in_changes_between_members_as_percent_of_their_mean_size": 8.6}}}, {"quantity": "shift from free SiMe3F's F bonded to Si, in eV", "methods_and_checks": ["Plane-wave PAW DFT in VASP 6.6.1, as the difference of total energies with and without a core hole, corrected on a surface for the hole's periodic images. Each functional takes the same structure, which r²SCAN+rVV10 in our DFT code relaxed, mostly from a learned potential's proposal. Each element's binding energies are tied to one measured line, so the functionals' agreement on their size shows little, and it's their changes between members that test them. The runs have a frozen core, and on our test molecules r²SCAN's 2p shifts of Al, Si, P and S were on average 6 to 7% larger than all-electron PySCF's, by up to 0.6 eV, and some metals' were off by as large a share or more. A small shift whose initial- and final-state parts nearly cancel can be off by a larger one. A member with unlike atoms of an element gives the sort that its note names. Unless the quantity names an element, that atom can be of another element from one member to the next, as the one that binds comes first. Outside metals each face has its own zero, its vacuum level, so a change of binding energy between faces includes that of their potentials, and spectra wouldn't show it as it stands. Members can differ in their site and coverage, and their own records have the known errors."], "members": [{"member": "bare Mo(110)", "note": "1s of F in C2H6FSi, bonded to Si, and to Mo of the surface; counted from free SiMe3F's F bonded to Si; its sort is unchecked against measurements", "r²SCAN": -1.68, "RPBE": -1.83, "PBEsol": -1.58}, {"member": "bare Ru(0001)", "note": "1s of F in C2H6FSi, bonded to Si, and to Ru of the surface; counted from free SiMe3F's F bonded to Si; its sort is unchecked against measurements", "r²SCAN": -1.61, "RPBE": -1.77, "PBEsol": -1.53}], "agreement": {"margin": 0.1, "all methods": {"on_each_member's_sign": {"agree": 2, "disagree": 0}, "on_each_pair's_order": {"agree": 0, "disagree": 0, "too_close_to_tell": 1}}, "RPBE against r²SCAN": {"on_each_member's_sign": {"agree": 2, "disagree": 0}, "on_each_pair's_order": {"agree": 0, "disagree": 0, "too_close_to_tell": 1}, "mean_difference": -0.155, "mean_absolute_difference_as_percent_of_the_mean_size": 9.4, "mean_absolute_difference_in_changes_between_members_as_percent_of_their_mean_size": null}, "PBEsol against r²SCAN": {"on_each_member's_sign": {"agree": 2, "disagree": 0}, "on_each_pair's_order": {"agree": 0, "disagree": 0, "too_close_to_tell": 1}, "mean_difference": 0.09, "mean_absolute_difference_as_percent_of_the_mean_size": 5.5, "mean_absolute_difference_in_changes_between_members_as_percent_of_their_mean_size": null}}}, {"quantity": "C 1s binding energy from the Fermi level, in eV", "methods_and_checks": ["Plane-wave PAW DFT in VASP 6.6.1, as the difference of total energies with and without a core hole, corrected on a surface for the hole's periodic images. Each functional takes the same structure, which r²SCAN+rVV10 in our DFT code relaxed, mostly from a learned potential's proposal. Each element's binding energies are tied to one measured line, so the functionals' agreement on their size shows little, and it's their changes between members that test them. The runs have a frozen core, and on our test molecules r²SCAN's 2p shifts of Al, Si, P and S were on average 6 to 7% larger than all-electron PySCF's, by up to 0.6 eV, and some metals' were off by as large a share or more. A small shift whose initial- and final-state parts nearly cancel can be off by a larger one. A member with unlike atoms of an element gives the sort that its note names. Unless the quantity names an element, that atom can be of another element from one member to the next, as the one that binds comes first. Outside metals each face has its own zero, its vacuum level, so a change of binding energy between faces includes that of their potentials, and spectra wouldn't show it as it stands. Members can differ in their site and coverage, and their own records have the known errors."], "members": [{"member": "bare Mo(110)", "note": "1s of C in CH3, bonded to 3 H, and to 3 Mo of the surface; its sort is unchecked against measurements", "r²SCAN": 284.16, "RPBE": 284.22, "PBEsol": 284.29}, {"member": "bare Ru(0001)", "note": "1s of C in CH3, bonded to 3 H, and to 3 Ru of the surface; its sort is unchecked against measurements", "r²SCAN": 284.54, "RPBE": 284.59, "PBEsol": 284.66}], "agreement": {"margin": 0.1, "all methods": {"on_each_member's_sign": {"agree": 2, "disagree": 0}, "on_each_pair's_order": {"agree": 1, "disagree": 0}}, "RPBE against r²SCAN": {"on_each_member's_sign": {"agree": 2, "disagree": 0}, "on_each_pair's_order": {"agree": 1, "disagree": 0}, "mean_difference": 0.055, "mean_absolute_difference_as_percent_of_the_mean_size": 0.0, "mean_absolute_difference_in_changes_between_members_as_percent_of_their_mean_size": 2.6}, "PBEsol against r²SCAN": {"on_each_member's_sign": {"agree": 2, "disagree": 0}, "on_each_pair's_order": {"agree": 1, "disagree": 0}, "mean_difference": 0.125, "mean_absolute_difference_as_percent_of_the_mean_size": 0.0, "mean_absolute_difference_in_changes_between_members_as_percent_of_their_mean_size": 2.6}}}, {"quantity": "shift from free SiMe3F's C bonded to 3 H and Si, in eV", "methods_and_checks": ["Plane-wave PAW DFT in VASP 6.6.1, as the difference of total energies with and without a core hole, corrected on a surface for the hole's periodic images. Each functional takes the same structure, which r²SCAN+rVV10 in our DFT code relaxed, mostly from a learned potential's proposal. Each element's binding energies are tied to one measured line, so the functionals' agreement on their size shows little, and it's their changes between members that test them. The runs have a frozen core, and on our test molecules r²SCAN's 2p shifts of Al, Si, P and S were on average 6 to 7% larger than all-electron PySCF's, by up to 0.6 eV, and some metals' were off by as large a share or more. A small shift whose initial- and final-state parts nearly cancel can be off by a larger one. A member with unlike atoms of an element gives the sort that its note names. Unless the quantity names an element, that atom can be of another element from one member to the next, as the one that binds comes first. Outside metals each face has its own zero, its vacuum level, so a change of binding energy between faces includes that of their potentials, and spectra wouldn't show it as it stands. Members can differ in their site and coverage, and their own records have the known errors."], "members": [{"member": "bare Mo(110)", "note": "1s of C in CH3, bonded to 3 H, and to 3 Mo of the surface; counted from free SiMe3F's C bonded to 3 H and Si; its sort is unchecked against measurements", "r²SCAN": -1.34, "RPBE": -1.44, "PBEsol": -1.16}, {"member": "bare Ru(0001)", "note": "1s of C in CH3, bonded to 3 H, and to 3 Ru of the surface; counted from free SiMe3F's C bonded to 3 H and Si; its sort is unchecked against measurements", "r²SCAN": -0.54, "RPBE": -0.64, "PBEsol": -0.35}], "agreement": {"margin": 0.1, "all methods": {"on_each_member's_sign": {"agree": 2, "disagree": 0}, "on_each_pair's_order": {"agree": 1, "disagree": 0}}, "RPBE against r²SCAN": {"on_each_member's_sign": {"agree": 2, "disagree": 0}, "on_each_pair's_order": {"agree": 1, "disagree": 0}, "mean_difference": -0.1, "mean_absolute_difference_as_percent_of_the_mean_size": 10.6, "mean_absolute_difference_in_changes_between_members_as_percent_of_their_mean_size": 0.0}, "PBEsol against r²SCAN": {"on_each_member's_sign": {"agree": 2, "disagree": 0}, "on_each_pair's_order": {"agree": 1, "disagree": 0}, "mean_difference": 0.185, "mean_absolute_difference_as_percent_of_the_mean_size": 19.7, "mean_absolute_difference_in_changes_between_members_as_percent_of_their_mean_size": 1.2}}}, {"quantity": "shift from the substrate's own line, of a surface atom that the species has changed, in eV", "methods_and_checks": ["Plane-wave PAW DFT in VASP 6.6.1, as the difference of total energies with and without a core hole, corrected on a surface for the hole's periodic images. Each functional takes the same structure, which r²SCAN+rVV10 in our DFT code relaxed, mostly from a learned potential's proposal. Each element's binding energies are tied to one measured line, so the functionals' agreement on their size shows little, and it's their changes between members that test them. The runs have a frozen core, and on our test molecules r²SCAN's 2p shifts of Al, Si, P and S were on average 6 to 7% larger than all-electron PySCF's, by up to 0.6 eV, and some metals' were off by as large a share or more. A small shift whose initial- and final-state parts nearly cancel can be off by a larger one. A member with unlike atoms of an element gives the sort that its note names. Unless the quantity names an element, that atom can be of another element from one member to the next, as the one that binds comes first. Outside metals each face has its own zero, its vacuum level, so a change of binding energy between faces includes that of their potentials, and spectra wouldn't show it as it stands. Members can differ in their site and coverage, and their own records have the known errors."], "members": [{"member": "bare Mo(110)", "note": "3d5/2 of surface Mo bonded to 10 Mo, and to F of the species; its sort is unchecked against measurements", "r²SCAN": -0.04, "RPBE": -0.06, "PBEsol": -0.05}, {"member": "bare Ru(0001)", "note": "3d5/2 of surface Ru bonded to 9 Ru, and to C and Si of the species; its sort is unchecked against measurements", "r²SCAN": -0.21, "RPBE": -0.21, "PBEsol": -0.21}], "agreement": {"margin": 0.1, "all methods": {"on_each_member's_sign": {"agree": 1, "disagree": 0, "too_close_to_tell": 1}, "on_each_pair's_order": {"agree": 1, "disagree": 0}}, "RPBE against r²SCAN": {"on_each_member's_sign": {"agree": 1, "disagree": 0, "too_close_to_tell": 1}, "on_each_pair's_order": {"agree": 1, "disagree": 0}, "mean_difference": -0.01, "mean_absolute_difference_as_percent_of_the_mean_size": 8.0, "mean_absolute_difference_in_changes_between_members_as_percent_of_their_mean_size": 11.8}, "PBEsol against r²SCAN": {"on_each_member's_sign": {"agree": 1, "disagree": 0, "too_close_to_tell": 1}, "on_each_pair's_order": {"agree": 1, "disagree": 0}, "mean_difference": -0.005, "mean_absolute_difference_as_percent_of_the_mean_size": 4.0, "mean_absolute_difference_in_changes_between_members_as_percent_of_their_mean_size": 5.9}}}]}